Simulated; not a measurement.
{"material": "a (001) superlattice of rutile TiO₂ and SiO₂, with 1 and 1 planes of cations in turn, stress-free", "wanted": "its permittivity, soft modes and gap, as a capacitor's dielectric", "series": ["a (001) superlattice of rutile TiO₂ and another oxide, with 1 and 1 planes of cations in turn, stress-free: that oxide changes", "a (hkl) superlattice of rutile TiO₂ and SiO₂, with 1 and 1 planes of cations in turn, stress-free: the layers' plane changes", "a (001) superlattice of rutile TiO₂ and SiO₂, stress-free: the number of planes of each changes"], "method": "Plane-wave PAW DFT in VASP 6.6.1 (a patched build, r10), at 0 K and without spin, in a neutral periodic cell, Ti₂Si₂O₈. It has a cutoff of 600 eV, mostly the GW potentials, a correction for Pulay stress, and 24 k-points, moved a quarter of a step off Γ. The learned potential PET-MAD searched for distortions from 34 shaken starts, and PBEsol relaxed its lowest minimum. Each functional relaxed the atoms and the lattice itself, and went on downhill wherever a vibration at Γ was unstable, alone or with a strain, whose stiffness was taken from the learned potential. So only distortions with this cell's period were tried. Force constants are by central differences: along all 33 directions in PBEsol, and along the soft and polar ones (7 in r²SCAN+rVV10 and 7 in the LDA) in the others, with PBEsol's between the rest. Optical permittivities and Born charges are by perturbation theory, which VASP doesn't have for meta-GGAs. So each permittivity that is labelled r²SCAN+rVV10 has that functional's structure and forces, but PBEsol's optical part and Born charges on that structure. For fields of 1 MV/cm, the atoms are relaxed at fixed strain under the field's forces on their zero-field Born charges, with the symmetry that the field leaves. Gaps are on a finer mesh through Γ. A hybrid's is for the r²SCAN+rVV10 structure, as PBEsol's gap there plus the hybrid's change from it on a coarse mesh. The dielectric-dependent hybrid is PBE0 with its share of exact exchange set to 1 over PBEsol's mean optical permittivity there. G₀W₀'s gap is likewise PBEsol's plus its change, from PBEsol's orbitals in the primitive cell, with full-frequency screening and the basis extrapolated from cutoffs of 250 and 400 eV. ", "definitions": "Permittivities are relative and at fixed strain, for one domain with classical ions at 0 K, and have no part from moving walls, hopping defects or carriers. a, b and c are the conventional axes of the ideal rutile structure, as this cell deforms them. Where it shears them, values along a, b and c are along the three perpendicular directions that lie nearest to them. A mean is a third of the trace. A numerical range is for every force constant being 0.1 eV/Å² stiffer or softer, and a permittivity is given as over a value where a direction that carries a dipole is too flat to resolve. The permittivity between two fields is the change in electric displacement over the change in field, each applied to the relaxed cell. An axis's soft mode is the lowest transverse vibration that gives at least a tenth of the ions' permittivity along it, or else the one that gives most. Where several give about a tenth, a slight change in the forces can change which that is. A negative frequency is an imaginary one. A polar distortion is one that allows a polarisation which the ions on their ideal sites wouldn't, and may be only a dopant's off-centring. Shifts are from the nearest ideal sites, less the anions' mean shift. Their polarisation has no part from the electrons, and includes that of the atoms that move around a dopant or vacancy, which isn't ferroelectricity. Space groups hold within 0.012 Å, and coordinations are Hoppe's effective ones. A cell's framework is the bonds of the cations on Ti's sites, up to 1.3 times each one's mean length. The cell counts as its phase while it keeps most of the ideal framework's bonds, gains few others, and keeps roughly its shape, so it may be tilted, distorted, or rebuilt around a dopant.", "known_errors": ["Against measurements, where the first method is judged by marks that were set beforehand. In these checks alone, a cell with any polar distortion counts as having a 1/ε of 0, since none of the measured crystals is ferroelectric.", "1/ε of rutile, anatase, SnO₂ and GeO₂ at room temperature, in r²SCAN+rVV10, PBEsol and the LDA: 7 values are off by a mean 27%, 31% and 21%, or with signs −23%, −31% and −19% (mark 20%). That misses.", "1/ε of rutile, titanates and BaZrO₃ under 50 K, in r²SCAN+rVV10, PBEsol and the LDA: 6 values are off by a mean 32%, 49% and 31%, or with signs −27%, −49% and −2.7% (mark 20%). That misses.", "1/ε between undoped oxides or their axes, in r²SCAN+rVV10, PBEsol and the LDA: 20 changes are off by 23%, 24% and 26% of their mean size (mark 50%); the sign is right in 20, 20 and 20 of 20 (mark 80%). That passes. Scored again afterwards, with each polar cell's own permittivity: 20 changes are off by 24%, 26% and 26% of their mean size; the sign is right in 20, 19 and 20 of 20.", "SrTiO₃'s permittivity between ±1 MV/cm at room temperature, from a fit that is probably extrapolated, and which of two directions in rutile a field lowers more, in r²SCAN+rVV10, PBEsol and the LDA: 1 value is off by 39%, 54% and 17%, or with signs 39%, 54% and 17% (mark 30%); the sign is right in 1, 1 and 1 of 1 (mark 100%). That misses.", "Undoped oxides' soft modes at room temperature, in r²SCAN+rVV10, PBEsol and the LDA: 11 values are off by a mean 17%, 27% and 15%, or with signs −14%, −27% and −9% (mark 15%). That misses.", "Undoped oxides' lattice constants at room temperature, in r²SCAN+rVV10, PBEsol and the LDA: 12 values are off by a mean 0.2%, 0.3% and 1.2%, or with signs −0.2%, −0.3% and −1.2% (mark 0.5%). That passes.", "Undoped oxides' optical permittivity, which for the first method is PBEsol's on its structure, in r²SCAN+rVV10, PBEsol and the LDA: 7 values are off by a mean 15%, 16% and 15%, or with signs 15%, 16% and 15% (mark 10%). That misses.", "Undoped oxides' gaps, mostly optical ones, in HSE06, the dielectric-dependent hybrid, r²SCAN+rVV10, PBEsol and the LDA: 18 values are off by a mean 8%, 6%, 29%, 42% and 40%, or with signs −2.6%, 3.0%, −29%, −42% and −40% (mark 10%); 11 changes are off by 38%, 20%, 38%, 48% and 43% of their mean size (mark 50%); the sign is right in 10, 11, 10, 9 and 10 of 11 (mark 80%). That passes.", "No superlattice has a check against measurements.", "Undoped rutile TiO₂ is much too soft here. Its permittivity in r²SCAN+rVV10 is about 270 along a and 440 along c, against a measured 90 and 167 at room temperature, and 115 and 251 at 4 K (Samara and Peercy). So it probably turns polar too readily with strain or dopants. In PBEsol even the stress-free crystal distorts, by its vibration at (½, ½, ¼), which the real one doesn't.", "A ferroelectric cell's permittivity is that of one frozen domain. So a dopant or strain that makes it more polar can lower it here, and yet raise it at room temperature, by bringing the Curie point nearer. No such permittivity has a check against measurements.", "A finer k-mesh moved a soft mode's force constant by up to 0.1 eV/Å² in rutile, anatase and SrTiO₃, which is about 3% of a permittivity of 100, and 30% of one of 1,000. Equivalent axes can differ by as much. Four cases were repeated whole on finer meshes, which moved their gaps by under 1%.", "In the first 63 repeats in Quantum ESPRESSO, with other potentials, PBEsol's 1/ε differed by a median 3%. Soft crystals differed more: KTaO₃'s permittivity was about 330 here and 2,500 there, and BaO's 109 and 75.", "The learned potential slightly favours polar forms. Of the first 135 cells that were searched again from another seed, two ended lower, by 1 and 4 meV per formula unit. "], "doubts": ["Some of these results are doubtful; see the notes after them."], "static_permittivity_normal_to_the_layers": {"r²SCAN+rVV10": 125, "PBEsol": 415, "LDA": 206}, "static_permittivity_along_a_b_c": {"r²SCAN+rVV10": [26.3, 26.3, 125], "PBEsol": [27.4, 27.4, 415], "LDA": [25.0, 25.0, 206]}, "mean_static_permittivity": {"r²SCAN+rVV10": 59.3, "PBEsol": 157, "LDA": 85.4}, "principal_static_permittivities": {"r²SCAN+rVV10": [19.1, 33.5, 125], "PBEsol": [20.7, 34.1, 415], "LDA": [18.9, 31.0, 206]}, "optical_permittivity_along_a_b_c": {"PBEsol on the r²SCAN+rVV10 structure": [5.29, 5.29, 6.55], "PBEsol": [5.27, 5.27, 6.56], "LDA": [5.25, 5.25, 6.56]}, "normal to the layers": {"static_permittivity's_numerical_range": {"r²SCAN+rVV10": [121, 130], "PBEsol": [364, 484], "LDA": [194, 220]}, "permittivity_between_fields_of_±1_MV_per_cm": {"r²SCAN+rVV10": 113, "PBEsol": 174, "LDA": 146}, "polarisation_gained_in_each_field_uC_per_cm2": {"r²SCAN+rVV10": [9.88, 9.88], "PBEsol": [15.34, 15.34], "LDA": [12.82, 12.82]}, "energy_stored_in_each_field_J_per_cm3": {"r²SCAN+rVV10": [4.65, 4.65], "PBEsol": [5.41, 5.41], "LDA": [5.42, 5.42]}}, "soft_mode_along_a_b_c_per_cm": {"r²SCAN+rVV10": [261, 261, 130], "PBEsol": [253, 253, 72], "LDA": [268, 268, 104]}, "its_share_of_the_ions'_permittivity": {"r²SCAN+rVV10": [0.59, 0.59, 0.89], "PBEsol": [0.57, 0.57, 0.97], "LDA": [0.55, 0.55, 0.94]}, "the_cell's_lowest_and_highest_optical_vibration_per_cm": {"PBEsol": [72, 848]}, "gap_eV": {"r²SCAN+rVV10": 1.48, "PBEsol": 1.08, "LDA": 1.04, "HSE06": 2.7, "dielectric-dependent hybrid": 2.73, "G₀W₀": 3.18}, "dielectric-dependent_hybrid's_share_of_exact_exchange": 0.175, "space_group": {"r²SCAN+rVV10": "Cmmm", "PBEsol": "Cmmm", "LDA": "Cmmm"}, "a_b_c_A": {"r²SCAN+rVV10": [4.413, 4.413, 2.787], "PBEsol": [4.431, 4.431, 2.783], "LDA": [4.396, 4.396, 2.767]}, "angles_deg": {"r²SCAN+rVV10": [90.0, 90.0, 89.4], "PBEsol": [90.0, 90.0, 89.5], "LDA": [90.0, 90.0, 89.5]}, "volume_per_formula_unit_A3": {"r²SCAN+rVV10": 27.13, "PBEsol": 27.32, "LDA": 26.73}, "mean_polar_shift_of_Ti_along_a_b_c_A": {"r²SCAN+rVV10": [0.0, 0.0, 0.0], "PBEsol": [0.0, 0.0, 0.0], "LDA": [0.0, 0.0, 0.0]}, "what_explains_them_in_r²SCAN+rVV10": {"by_element": {"Ti": {"mean_bond_A": 1.933, "shortest_bond_A": 1.911, "coordination": 5.9, "largest_shift_A": 0.0, "mean_PBEsol_born_charge_along_a_b_c_e": [4.5, 4.5, 7.55]}, "Si": {"mean_bond_A": 1.802, "shortest_bond_A": 1.795, "coordination": 6.0, "largest_shift_A": 0.0, "mean_PBEsol_born_charge_along_a_b_c_e": [5.09, 5.09, 4.19]}, "O": {"largest_shift_A": 0.1, "mean_PBEsol_born_charge_along_a_b_c_e": [-2.4, -2.4, -2.94]}}, "framework's_bonds": {"ideal": 24, "lost": 0, "new": 0}, "valence_edge": {"over_the_mean_potential_at_the_oxygen_cores_eV": 123.2, "elements'_shares": {"O": 0.99}}, "conduction_edge": {"over_the_mean_potential_at_the_oxygen_cores_eV": 124.68, "elements'_shares": {"Ti": 0.83, "O": 0.1, "Si": 0.06}}}, "changes": {"from": "rutile TiO₂, stress-free", "1000 over the mean static permittivity": {"r²SCAN+rVV10": 13.8, "PBEsol": 4.3, "LDA": 7.6, "methods_agree_on_the_sign": "yes"}, "the gap, in eV": {"r²SCAN+rVV10": -0.73, "PBEsol": -0.79, "LDA": -0.8, "HSE06": -0.7, "dielectric-dependent hybrid": -0.27, "G₀W₀": -0.38, "methods_agree_on_the_sign": "yes"}}, "r²SCAN+rVV10_structure": {"cell_A": [[4.413, 0.024, 0.0], [0.024, 4.413, 0.0], [0.0, 0.0, 5.573]], "fractional_positions": {"Ti": "0.0000 0.0000 0.0000; 0.0000 0.0000 0.5000", "Si": "0.5000 0.5000 0.2500; 0.5000 0.5000 0.7500", "O": "0.3169 0.3169 0.0000; 0.6831 0.6831 0.0000; 0.2107 0.7893 0.2500; 0.7893 0.2107 0.2500; 0.3169 0.3169 0.5000; 0.6831 0.6831 0.5000; 0.2107 0.7893 0.7500; 0.7893 0.2107 0.7500"}}, "notes_on_the_results": {"doubts": ["The functionals differ more than twofold on the static permittivity normal to the layers."]}, "run_times": ["a search with the learned potential PET-MAD (12 atoms): 33 s on 16 vCPUs (Intel Xeon).", "PBEsol relaxation in VASP, 2 runs (12 atoms): 32 to 73 s each on 16 vCPUs (AMD EPYC).", "PBEsol forces on displaced atoms in VASP (12 atoms): 262 s on 16 vCPUs (Intel Xeon).", "r²SCAN+rVV10 relaxation in VASP (12 atoms): 244 s on 16 vCPUs (AMD EPYC).", "PBEsol permittivity and Born charges by perturbation theory in VASP, 2 runs (12 atoms): 158 to 174 s each on 16 vCPUs (AMD EPYC).", "r²SCAN+rVV10 forces on displaced atoms in VASP (12 atoms): 642 s on 16 vCPUs (AMD EPYC).", "r²SCAN+rVV10 relaxation under constant forces in VASP (12 atoms): 327 s on 16 vCPUs (Intel Xeon).", "r²SCAN+rVV10 levels on a fine mesh in VASP (12 atoms): 290 s on 16 vCPUs (AMD EPYC).", "PBEsol relaxation under constant forces in VASP (12 atoms): 135 s on 16 vCPUs (AMD EPYC).", "PBEsol levels on a fine mesh in VASP, 2 runs (12 atoms): 145 to 147 s each on 16 vCPUs (AMD EPYC).", "LDA relaxation in VASP (12 atoms): 63 s on 16 vCPUs (Intel Xeon).", "LDA forces on displaced atoms in VASP (12 atoms): 186 s on 16 vCPUs (AMD EPYC).", "LDA permittivity and Born charges by perturbation theory in VASP (12 atoms): 240 s on 16 vCPUs (Intel Xeon).", "LDA relaxation under constant forces in VASP (12 atoms): 100 s on 16 vCPUs (AMD EPYC).", "LDA levels on a fine mesh in VASP (12 atoms): 103 s on 16 vCPUs (AMD EPYC).", "HSE06 single point in VASP (12 atoms): 285 s on 32 vCPUs (AMD EPYC).", "dielectric-dependent hybrid single point in VASP (12 atoms): 236 s on 32 vCPUs (AMD EPYC).", "PBEsol levels corrected by G₀W₀ in VASP (6 atoms): 1,144 s on 32 vCPUs (AMD EPYC)."]}